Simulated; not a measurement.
{"formula": "V8AlGe2", "space_group": "C2/m", "property": "magnetic ground state among collinear orders", "method": {"name": "r²SCAN", "program": "dft", "known_error": "On metals of V to Ni other than oxides and halides in our tests, it told rightly whether a magnet has a net moment or is an antiferromagnet in 82 of 96, made strong magnets' net moments 14% too large on average, and gave moments to 13 of 22 that have no magnetic order. Its competing phases and elements may have used any of our builds. Put on one zero, their energies agreed within 0.13 meV per atom in nine of ten, but about one magnetic run in fifty ended in another state."}, "notes": ["The moments are spins alone, and a site's is that within a sphere whose radius is about 0.4 of its atom's shortest bond.", "A label such as V1 counts that element's sites, in the structure's order.", "Plain r²SCAN's moments in the antiferromagnetic metals that we tested were about right where the measured ones are large, but 1 to 2 μB too high where those are about 2 μB or less. Plain r²SCAN also gives moments, small or large, to many metals that have no magnetic order."], "caution": "Some of these results are doubtful; see the notes after them.", "values": {"magnetic_order": "antiferromagnetic", "kind_of_order_is_decided_in_this_method": true, "net_moment_μB_per_formula_unit": 0.0, "site_moments_μB": {"V1": [1.11, -1.11], "V2": [0.11, -0.11], "V3": [1.11, -1.11], "V4": [0.51, -0.51]}, "list_of_orders": [{"order": "the ground state's order (spins opposed in none of the V3–V4 pairs at 2.48 Å, all of the V1–V4 pairs at 2.57 Å, all of the V1–V1 pairs at 2.67 Å and all of the V4–V4 pairs at 2.75 Å)", "energy_meV_per_magnetic_atom": -6.8}, {"order": "spins opposed in all of the V1–V2 pairs at 2.46 Å, all of the V2–V3 pairs at 2.48 Å, none of the V3–V4 pairs at 2.48 Å, all of the V1–V4 pairs at 2.57 Å, all of the V1–V1 pairs at 2.67 Å and all of the V4–V4 pairs at 2.75 Å", "energy_meV_per_magnetic_atom": -5.9}, {"order": "spins opposed in all of the V2–V3 pairs at 2.48 Å, all of the V3–V4 pairs at 2.48 Å and none of the V4–V4 pairs at 2.75 Å (0.3 to 0.6 μB on only 3/4 of the V)", "energy_meV_per_magnetic_atom": -2.6}, {"order": "parallel spins (0.2 to 0.6 μB on only half of the V)", "energy_meV_per_magnetic_atom": 0}]}, "structure": {"cell": {"a": 12.645, "b": 4.221, "c": 6.521, "beta": 119.63}, "sites": [["V", "4i", 0.095, 0, 0.4506], ["V", "4i", 0.1809, 0, 0.8895], ["V", "4i", 0.3554, 0, 0.8034], ["V", "4i", 0.4643, 0, 0.2631], ["Al", "2a", 0, 0, 0], ["Ge", "4i", 0.286, 0, 0.3415]], "relaxed_in": "r²SCAN", "starting_structure": "a calculated one from the Alexandria database"}, "ground_state": {"method": "r²SCAN", "program": "dft", "energy_above_hull_meV_per_atom": 78}, "notes_on_the_results": {"notes": ["By their coarse meshes of k-points, the list's energies can be several meV off.", "Spins are parallel out to 2.52 Å, and opposed in all of the V1–V4 pairs at 2.59 Å and in all of the V3–V4 pairs at 2.61 Å.", "This is the lowest state found from 56 collinear starts. The list's distances and energies, per magnetic atom, are from rougher runs with fewer k-points, on the structure relaxed from parallel spins. With the two compared states relaxed and with the full k-points, this state lies 13.0 meV per magnetic atom below parallel spins. The list leaves out further states, from −2.4 up. The atoms that count as magnetic here are 3/4 of the V."]}}